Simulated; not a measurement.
{"formula": "BaPdIn3", "space_group": "Cmcm", "property": "electric field gradients and quadrupole couplings", "method": {"name": "r²SCAN", "program": "our DFT code", "known_error": "In our tests on 74 crystals, 83 quadrupole couplings of various elements lay typically 10% from the measured ones, and within 25% four times in five, though small ones can be far off."}, "notes": ["The gradients are for atoms at rest. Vzz is the tensor's principal value of largest size. A coupling is the size of eQVzz/h, for the isotope's tabulated quadrupole moment Q (Stone, IAEA, INDC(NDS)-0833, 2021). A site's number counts its element's sites in the structure's order.", "Spin–orbit coupling is left out, which can move the gradients at and beside In. In our tests it moved some heavy elements' by next to nothing, and Bi's in Bi₂Se₃ by over half.", "The gradient at Pd is what is left of large parts that cancel. In our repeats of gradients over 0.3 × 10²¹ V/m² that passed our other checks, our DFT code's and VASP's sizes differed by over a quarter at 3 of 36 sites of Pd and 12 of 55 of Pt."], "caution": "Some of these results are doubtful; see the notes after them.", "values": {"sites": {"Ba": {"Vzz_1e21_V_per_m2": 3.19, "asymmetry": 0.41, "isotope": "137Ba", "quadrupole_coupling_size_MHz": 18.2, "highest_NQR_line_MHz": 9.36}, "Pd": {"Vzz_1e21_V_per_m2": 3.37, "asymmetry": 0.49, "isotope": "105Pd", "quadrupole_coupling_size_MHz": 53.7, "highest_NQR_line_MHz": 15.4}, "In1": {"Vzz_1e21_V_per_m2": 2.58, "asymmetry": 0.41, "Vzz_axis": "along a", "isotope": "115In", "quadrupole_coupling_size_MHz": 48.2, "highest_NQR_line_MHz": 7.92}, "In2": {"Vzz_1e21_V_per_m2": -3.9, "asymmetry": 0.19, "Vzz_axis": "at 56° to its shortest bond (to Pd)", "isotope": "115In", "quadrupole_coupling_size_MHz": 72.7, "highest_NQR_line_MHz": 12.1}}}, "structure": {"cell": {"a": 7.008, "b": 11.506, "c": 6.716}, "sites": [["Ba", "4c", 0, 0.2404, 0.25], ["Pd", "4c", 0, 0.8943, 0.25], ["In", "4c", 0, 0.6604, 0.25], ["In", "8e", 0.2546, 0, 0]], "relaxed_in": "r²SCAN", "starting_structure": "a calculated one from the Alexandria database"}, "ground_state": {"method": "r²SCAN", "program": "our DFT code", "energy_above_hull_meV_per_atom": 2, "magnetic_order": "none"}, "notes_on_the_results": {"notes": ["By Löwdin's projections, In1's p orbital along the axis of Vzz holds 0.69 electrons, and the two across it 0.71 each on average; In2's p orbital along the axis of Vzz holds 0.71 electrons, and the two across it 0.63 each on average. These counts move charge from anions to cations, so they compare only between sites with like neighbours, and to about 0.03 electron. In our tests an imbalance of under 0.2 electron followed the gradient poorly.", "At Ba and Pd, a coarser mesh of k-points may change the gradient by up to a quarter, or by 0.04 × 10²¹ V/m² where it is small."]}, "run_times": {"this_property": ["Our DFT code, r²SCAN single point with electric field gradients, 2 runs (10 atoms): 13 s (672 k-points) and 25 s (1,584 k-points) on 16 vCPUs (AMD EPYC).", "Our DFT code, r²SCAN single point (10 atoms, 300 k-points): 42 s on 4 vCPUs (AMD EPYC).", "Together these used 13 vCPU-minutes."]}}